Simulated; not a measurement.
{"formula": "Pt2Ga", "space_group": "Pmma", "property": "orbital make-up of the electronic states", "method": {"name": "r²SCAN, with Löwdin's projections of the states", "program": "our DFT code", "known_error": "In our tests on 61 crystals, our DFT code and VASP agreed within 0.05 eV on a centre and 1 point on a share nine times in ten, but another choice of orbitals often changes a share by 10 to 60% of itself, and typically moves a centre by 0.1 eV, or by 0.3 for an early metal's d and 0.7 for a metal's p."}, "notes": ["Our DFT code projects the states on free atoms' orbitals, made orthogonal by Löwdin's method, and our own script averages over energy, so counts and shares are approximate.", "A shell's centre is the mean energy of the middle 80% of its filled states, over all its element's atoms, and its marks are the means around their 10% and 90% points. Its count includes its share of the bonds, so a formally empty shell has one too.", "Energies are from the Fermi level, and states are counted down to −12 eV, or −17 for Ga 4s and Ga 4p. A shell may have gaps between its marks, so its centre is a mean and needn't be a level. Weight in a distant band can pull a mark far out, and the centre too.", "Densities of states are of both spins, and are converged to about 5%, except beside narrow peaks and in dips. Those at the Fermi level are averaged over about 0.1 eV, so beside a steep edge they take in its tail.", "The rest of the states lies in shells that aren't named, such as most elements' outer s, or in no orbital, as between the atoms. Most metals' empty p shells aren't projected on, so their neighbours' counts and shares take in part of that weight.", "These states are calculated without spin–orbit coupling, which would split Pt 5d."], "structure": {"cell": {"a": 16.548, "b": 3.922, "c": 5.519}, "sites": [["Pt", "2a", 0, 0, 0], ["Pt", "2f", 0.25, 0.5, 0.2354], ["Pt", "4i", 0.155, 0, 0.4483], ["Pt", "4i", 0.1682, 0, 0.9417], ["Pt", "4j", 0.0687, 0.5, 0.7049], ["Ga", "2c", 0, 0, 0.5], ["Ga", "2f", 0.25, 0.5, 0.7065], ["Ga", "4j", 0.0933, 0.5, 0.1829]], "relaxed_in": "r²SCAN", "starting_structure": "a measured one from the Crystallography Open Database"}, "values": {"filled_shells": {"Pt 5d": {"electrons_per_atom": 9.0, "centre_eV": -3.56, "lower_mark_eV": -6.1, "upper_mark_eV": -1.3}, "Ga 4s": {"electrons_per_atom": 1.2, "centre_eV": -7.47, "lower_mark_eV": -10.3, "upper_mark_eV": -1.4}, "Ga 4p": {"electrons_per_atom": 2.1, "centre_eV": -5.03, "lower_mark_eV": -8.6, "upper_mark_eV": -1.5}}, "states_at_the_fermi_level_per_eV_per_atom": 0.15, "mean_states_per_eV_per_atom_in_ranges_from_the_fermi_level": {"−1.5 to 0 eV": 0.58, "−0.3 to 0 eV": 0.22, "0 to 0.3 eV": 0.14, "0 to 1.5 eV": 0.3}, "shares_at_the_fermi_level_percent": {"Pt 5d": 83, "Ga 4p": 11, "Ga 4s": 2, "the rest": 4}, "states_at_the_fermi_level_per_eV_per_atom_of_its_element": {"Pt 5d": 0.18, "Ga 4s": 0.01, "Ga 4p": 0.05}}, "ground_state": {"method": "r²SCAN", "program": "our DFT code", "energy_above_hull_meV_per_atom": 0, "magnetic_order": "none"}, "notes_on_the_results": {"notes": ["Within 1.5 eV of the Fermi level the density of states, per eV and atom and averaged over about 0.1 eV, is highest (1.11) at the lower end of that range. Within 1.5 eV of the Fermi level it is lowest (0.13) at +0.10 eV.", "The remaining notes are on the crystal's structure and ground state.", "Spin–orbit coupling takes the ground state's density of states at the Fermi level from 0.15 to 0.19 per eV per atom."]}, "run_times": {"this_property": ["Our DFT code, r²SCAN single point with density of states (24 atoms, 189 k-points, 816-point k-mesh for the density of states): 1.9 min on 16 vCPUs (AMD EPYC)."]}}